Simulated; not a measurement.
{"formula": "FeCo", "space_group": "Imma", "property": "electric field gradients and quadrupole couplings", "method": {"name": "r²SCAN", "program": "dft", "known_error": "In our tests on 74 crystals, none a known magnet or with a U, 83 quadrupole couplings lay typically 10% from the measured ones, but small ones can be far off, and in four salts with nearly degenerate d orbitals Fe's Mössbauer splittings were mostly 1.6 to 3 times too large."}, "notes": ["The gradients are for atoms at rest. Vzz is the tensor's principal value of largest size. A coupling is the size of eQVzz/h, for the isotope's tabulated quadrupole moment Q (Stone, IAEA, INDC(NDS)-0833, 2021).", "The gradients are those of the magnetic state, whose order, uneven filling of the orbitals or slight distortion can give a site a gradient or an asymmetry that the structure's symmetry forbids. Where it makes a site's atoms differ, the largest is given. An NQR line leaves out the hyperfine field of that order, which would split it.", "The remaining notes are on the crystal's structure and ground state.", "r²SCAN puts the magnetic metals Cr, Fe and Co too low in energy beside many of their compounds, so one that has been made can seem unstable, most of all where that element is among its competing phases.", "r²SCAN can give a metal moments that are too large, or that the real one lacks, and can choose the wrong order."], "caution": "Some of these results are doubtful; see the notes after them.", "values": {"sites": {"Fe": {"Vzz_1e21_V_per_m2": 1.37, "asymmetry": 0.43}, "Co": {"Vzz_1e21_V_per_m2": 0.93, "asymmetry": 0.93, "Vzz_axis": "along c", "isotope": "59Co", "quadrupole_coupling_size_MHz": 9.4, "highest_NQR_line_MHz": 1.83}}}, "structure": {"cell": {"a": 2.826, "b": 4.009, "c": 8.038}, "sites": [["Fe", "4e", 0, 0.25, 0.1222], ["Co", "4e", 0, 0.25, 0.6254]], "relaxed_in": "r²SCAN", "starting_structure": "a calculated one from the Alexandria database"}, "ground_state": {"method": "r²SCAN", "program": "dft", "energy_above_hull_meV_per_atom": 54, "magnetic_order": "ferromagnetic"}, "notes_on_the_results": {"notes": ["By Löwdin's projections, Co's d orbitals hold 7.75 electrons, and dxy + dx²−y² − (dxz + dyz)/2 − dz² is +0.04, with z along the axis of Vzz. These counts move charge from anions to cations, so they compare only between sites with like neighbours, and to about 0.03 electron. A positive imbalance makes Vzz more positive, but uneven p orbitals, which aren't counted, often outweigh it.", "At Fe, a coarser mesh of k-points may change the gradient by up to a quarter, or by 0.04 × 10²¹ V/m² where it is small.", "Where the asymmetry is near 1, Vzz's sign and axis say little.", "The remaining notes are on the crystal's structure and ground state.", "The crystal lies 54 meV per atom above another structure of this formula, a measured one (COD 9004229) in space group Pm-3m."]}, "run_times": {"this_property": ["r²SCAN single point with electric field gradients, 2 runs (4 atoms, spin-polarised): 51 s (8,000 k-points) and 2.2 min (21,952 k-points) on 16 vCPUs (AMD EPYC).", "r²SCAN single point (4 atoms, 5,184 k-points, spin-polarised): 58 s on 16 vCPUs (AMD EPYC).", "Together these used 64 vCPU-minutes."]}}